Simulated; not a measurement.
{"formula": "LiMg2OsH7", "space_group": "P6_3/mmc", "property": "electric field gradients and quadrupole couplings", "method": {"name": "r²SCAN", "program": "dft", "known_error": "These runs use's own PAW data, which differ from the ground state's."}, "notes": ["The gradients are for atoms at rest. Vzz is the tensor's principal value of largest size. A coupling is the size of eQVzz/h, for the isotope's tabulated quadrupole moment Q (Stone, IAEA, INDC(NDS)-0833, 2021). A site's number counts its element's sites in the structure's order.", "Spin–orbit coupling is left out, which can move the gradients at and beside Os. In our tests it moved some heavy elements' by next to nothing, and Bi's in Bi₂Se₃ by over half.", "We haven't compared a gradient at Os with measurement, so the known error doesn't cover it.", "Our tests had no ²H.", "The remaining notes are on the crystal's structure and ground state.", "The gap in r²SCAN is typically 20 to 30% too narrow, by our tests.", "With spin–orbit coupling a gap in r²SCAN is usually too narrow, so it needn't be nearer the real one than the gap without."], "values": {"sites": {"Li": {"Vzz_1e21_V_per_m2": -0.27, "asymmetry": 0.0, "isotope": "7Li", "quadrupole_coupling_size_MHz": 0.262, "highest_NQR_line_MHz": 0.131}, "Mg": {"Vzz_1e21_V_per_m2": -0.4, "asymmetry": 0.0, "isotope": "25Mg", "quadrupole_coupling_size_MHz": 1.93, "highest_NQR_line_MHz": 0.579}, "Os": {"Vzz_1e21_V_per_m2": -0.23, "asymmetry": 0.0, "Vzz_axis": "along c", "isotope": "189Os", "quadrupole_coupling_size_MHz": 4.78, "highest_NQR_line_MHz": 2.39}, "H1": {"Vzz_1e21_V_per_m2": 0.92, "asymmetry": 0.0, "isotope": "2H", "quadrupole_coupling_size_MHz": 0.063, "highest_NQR_line_MHz": 0.047}, "H2": {"Vzz_1e21_V_per_m2": 1.08, "asymmetry": 0.04, "isotope": "2H", "quadrupole_coupling_size_MHz": 0.075, "highest_NQR_line_MHz": 0.057}}}, "structure": {"cell": {"a": 4.696, "c": 10.666}, "sites": [["Li", "2b", 0, 0, 0.25], ["Mg", "4f", "1/3", "2/3", 0.0761], ["Os", "2a", 0, 0, 0], ["H", "2c", "1/3", "2/3", 0.25], ["H", "12k", 0.1656, 0.3312, 0.5963]], "relaxed_in": "r²SCAN", "starting_structure": "a calculated one from the Materials Project"}, "ground_state": {"method": "r²SCAN", "program": "dft", "energy_above_hull_meV_per_atom": 0, "magnetic_order": "none"}, "notes_on_the_results": {"notes": ["By Löwdin's projections in the DFT code, Os's d orbitals hold 7.66 electrons, and dxy + dx²−y² − (dxz + dyz)/2 − dz² is +0.05, with z along the axis of Vzz. These counts move charge from anions to cations, so they compare only between sites with like neighbours, and to about 0.03 electron. A positive imbalance makes Vzz more positive, but uneven p orbitals, which aren't counted, often outweigh it."]}, "run_times": {"this_property": ["r²SCAN single point with electric field gradients (22 atoms, 256 k-points): 19 s on 4 vCPUs (Intel Xeon).", "r²SCAN single point (22 atoms, 256 k-points): 18 s on 4 vCPUs (Intel Xeon).", "Together these used 2.5 vCPU-minutes."]}}